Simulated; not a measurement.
{"formula": "KLi6BiO6", "space_group": "R-3m", "property": "refractive index and optical absorption", "method": {"name": "r²SCAN by independent particles, moved to HSE06's gap, without excitons, local fields, phonons or spin–orbit coupling", "program": "dft", "known_error": "In our tests on 54 crystals with direct gaps over 1.2 eV, it missed the refractive index measured below the gap by 3% on average, while Abbe numbers were about a quarter too high, and absorption near the edge was often only half the measured."}, "notes": ["If p, d or f levels of Bi form a band edge, spin–orbit coupling mixes them, which can brighten a weak or forbidden transition, though not one that parity forbids, and can shrink the spread between polarisations.", "The onsets share the error of HSE06's gap. In our tests on 150 semiconductors to which it gave 1 to 4 eV, HSE06 missed the measured gap by 0.3 eV on average, and was up to about 1 eV too narrow in ionic ones.", "The remaining notes are on the crystal's structure and ground state.", "The gap in r²SCAN is typically 20 to 30% too narrow, by our tests."], "values": {"refractive_index_at_long_wavelengths": 1.83, "electronic_permittivity": 3.35, "refractive_index_at_589_nm": 1.88, "refractive_index_at_589_nm_by_polarisation": {"across c": 1.89, "along c": 1.86}, "birefringence_at_long_wavelengths": 0.033, "birefringence_at_589_nm": 0.029, "abbe_number": 21, "onset_of_direct_absorption_at_1_per_μm_eV": 3.77, "onset_above_band_gap_eV": 0.53, "onset_of_direct_absorption_at_10_per_μm_eV": 4.07, "direct_absorption_at_589_nm_per_μm": 0, "efficiency_of_an_ideal_solar_cell_0.5_μm_thick_by_direct_absorption_percent": 0.3}, "structure": {"cell": {"a": 8.399, "c": 7.287}, "sites": [["K", "3a", 0, 0, 0], ["Li", "18g", 0.3448, 0, 0.5], ["Bi", "3b", 0, 0, 0.5], ["O", "18h", 0.1237, 0.8763, 0.6557]], "relaxed_in": "r²SCAN", "starting_structure": "a measured one from the Crystallography Open Database"}, "ground_state": {"method": "r²SCAN", "program": "dft", "energy_above_hull_meV_per_atom": 0, "magnetic_order": "none"}, "notes_on_the_results": {"notes": ["Every transition is moved up by 1.05 eV, which makes the least direct gap 3.38 eV, as in HSE06. The band gap in HSE06 is 3.25 eV, and without phonons nothing is absorbed between the two.", "The transition across r²SCAN's least direct gap, at Γ, is forbidden or nearly so: its Kane energy 2|p|²/m is under 0.01 eV. The first transition at that point whose mean Kane energy is 1 eV or more lies 0.37 eV higher.", "Direct absorption that is under 1 per μm, but can still matter in a thick piece, begins at the least direct gap of 3.38 eV.", "Some polarisation reaches 1 per μm at 3.74 eV, and at 3.86 eV all of them do, a spread of 0.11 eV. By axis, it is first reached at 3.86 eV across c and 3.74 eV along c.", "Up to 10 eV, the mean ε₂, smoothed, has peaks of 2.5 at 4.8 eV, 3.2 at 7.6 eV and 4.7 at 9.3 eV."]}, "run_times": {"this_property": ["HSE06 single point with band energies (14 atoms, 80 k-points, bands at 2 k-points): 23 s on 16 vCPUs (AMD EPYC).", "r²SCAN single point with independent-particle optics, 2 runs (14 atoms, 5×5×5 k-mesh): 7 s (1 k-point for the optics, 20 empty bands) and 2.1 min (36 empty bands) on 4 vCPUs (AMD EPYC).", "Together these used 15 vCPU-minutes."]}}